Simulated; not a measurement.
{"series": "N–S pairs in conductors", "what_changes": "the host", "about": "These values are gathered from the members' own records, and the series may have further members that aren't given here. A pair of members is compared in the methods that have both. The methods disagree on it if two put it in opposite orders, each by more than any stated margin, and it's otherwise too close to tell if one is within that margin. Signs are counted likewise. A percentage is null where the mean size is within the margin. Agreement between methods doesn't show that they're right.", "quantities": [{"quantity": "the greatest binding energy among the forms calculated, positive where the two attract, in eV", "methods_and_checks": [{"for": ["Al, with N (between the sites) and S (off-centre in a vacancy of Al)"], "about": "Plane-wave PAW DFT in VASP 6.6.1, at 0 K and with no zero-point energy, in one periodic supercell of the ideal crystal. The learned potential PET-MAD proposed starts, and r²SCAN relaxed them. PBEsol and RPBE are single points on those structures, scaled to each one's own volume, and might themselves prefer others. r²SCAN is corrected to a denser k-mesh, on which the other two ran self-consistently. All three share r²SCAN's correction for elastic images. Against five measured pairs of substitutional metals in Cu and Ag, r²SCAN's mean error is 0.03 eV (29%), and it missed our mark on their differences, so close members may be out of order. It binds six measured pairs with interstitial guests in Nb and Ta 8 to 80% too weakly, which met our mark for two interstitials, and missed it for an interstitial with a substitutional guest. Compounds haven't been checked. In three tests in Al and Cu, a larger cell moved r²SCAN's values by 0.001 to 0.08 eV (2 to 60%)."}, {"for": ["Cu, with N (between the sites) and S (in place of Cu)", "Mo, with N (between the sites) and S (in place of Mo)", "Ru, with N (between the sites) and S (in place of Ru)"], "about": "Plane-wave PAW DFT in VASP 6.6.1, at 0 K and with no zero-point energy, in one periodic supercell of the ideal crystal. The learned potential PET-MAD proposed starts, and r²SCAN relaxed them. PBEsol and RPBE are single points on those structures, scaled to each one's own volume, and might themselves prefer others. All three share r²SCAN's corrections for a denser k-mesh and for elastic images. Against five measured pairs of substitutional metals in Cu and Ag, r²SCAN's mean error is 0.03 eV (29%), and it missed our mark on their differences, so close members may be out of order. It binds six measured pairs with interstitial guests in Nb and Ta 8 to 80% too weakly, which met our mark for two interstitials, and missed it for an interstitial with a substitutional guest. Compounds haven't been checked. In three tests in Al and Cu, a larger cell moved r²SCAN's values by 0.001 to 0.08 eV (2 to 60%)."}], "members": [{"member": "Al, with N (between the sites) and S (off-centre in a vacancy of Al)", "note": "r²SCAN's are 3.15 Å apart. Its own record lists doubts.", "r²SCAN": 0.475, "PBEsol": 0.359, "RPBE": 0.374}, {"member": "Cu, with N (between the sites) and S (in place of Cu)", "note": "r²SCAN's are 3.36 Å apart. Its own record lists doubts.", "r²SCAN": 0.181, "PBEsol": 0.136, "RPBE": 0.162}, {"member": "Mo, with N (between the sites) and S (in place of Mo)", "note": "r²SCAN's are 2.40 Å apart. Its own record lists doubts.", "r²SCAN": 1.082, "PBEsol": 0.993, "RPBE": 1.001}, {"member": "Ru, with N (between the sites) and S (in place of Ru)", "note": "r²SCAN's are 2.53 Å apart. Its own record lists doubts.", "r²SCAN": 0.986, "PBEsol": 0.939, "RPBE": 0.934}], "agreement": {"margin": 0.02, "all methods": {"on_each_member's_sign": {"agree": 4, "disagree": 0}, "on_each_pair's_order": {"agree": 6, "disagree": 0}}, "PBEsol against r²SCAN": {"on_each_member's_sign": {"agree": 4, "disagree": 0}, "on_each_pair's_order": {"agree": 6, "disagree": 0}, "mean_difference": -0.0743, "mean_absolute_difference_as_percent_of_the_mean_size": 10.9, "mean_absolute_difference_in_changes_between_members_as_percent_of_their_mean_size": 7.9}, "RPBE against r²SCAN": {"on_each_member's_sign": {"agree": 4, "disagree": 0}, "on_each_pair's_order": {"agree": 6, "disagree": 0}, "mean_difference": -0.0633, "mean_absolute_difference_as_percent_of_the_mean_size": 9.3, "mean_absolute_difference_in_changes_between_members_as_percent_of_their_mean_size": 8.6}}}, {"quantity": "the binding energy of the closest form calculated (r²SCAN's lowest of any within 0.15 Å of the least distance), positive where the two attract, in eV", "methods_and_checks": [{"for": ["Al, with N (between the sites) and S (off-centre in a vacancy of Al)"], "about": "Plane-wave PAW DFT in VASP 6.6.1, at 0 K and with no zero-point energy, in one periodic supercell of the ideal crystal. The learned potential PET-MAD proposed starts, and r²SCAN relaxed them. PBEsol and RPBE are single points on those structures, scaled to each one's own volume, and might themselves prefer others. r²SCAN is corrected to a denser k-mesh, on which the other two ran self-consistently. All three share r²SCAN's correction for elastic images. Against five measured pairs of substitutional metals in Cu and Ag, r²SCAN's mean error is 0.03 eV (29%), and it missed our mark on their differences, so close members may be out of order. It binds six measured pairs with interstitial guests in Nb and Ta 8 to 80% too weakly, which met our mark for two interstitials, and missed it for an interstitial with a substitutional guest. Compounds haven't been checked. In three tests in Al and Cu, a larger cell moved r²SCAN's values by 0.001 to 0.08 eV (2 to 60%)."}, {"for": ["Cu, with N (between the sites) and S (in place of Cu)", "Mo, with N (between the sites) and S (in place of Mo)", "Ru, with N (between the sites) and S (in place of Ru)"], "about": "Plane-wave PAW DFT in VASP 6.6.1, at 0 K and with no zero-point energy, in one periodic supercell of the ideal crystal. The learned potential PET-MAD proposed starts, and r²SCAN relaxed them. PBEsol and RPBE are single points on those structures, scaled to each one's own volume, and might themselves prefer others. All three share r²SCAN's corrections for a denser k-mesh and for elastic images. Against five measured pairs of substitutional metals in Cu and Ag, r²SCAN's mean error is 0.03 eV (29%), and it missed our mark on their differences, so close members may be out of order. It binds six measured pairs with interstitial guests in Nb and Ta 8 to 80% too weakly, which met our mark for two interstitials, and missed it for an interstitial with a substitutional guest. Compounds haven't been checked. In three tests in Al and Cu, a larger cell moved r²SCAN's values by 0.001 to 0.08 eV (2 to 60%)."}], "members": [{"member": "Al, with N (between the sites) and S (off-centre in a vacancy of Al)", "note": "r²SCAN's are 3.15 Å apart. Its own record lists doubts.", "r²SCAN": 0.475, "PBEsol": 0.359, "RPBE": 0.374}, {"member": "Cu, with N (between the sites) and S (in place of Cu)", "note": "r²SCAN's are 2.74 Å apart. Its own record lists doubts.", "r²SCAN": -0.227, "PBEsol": -0.281, "RPBE": -0.138}, {"member": "Mo, with N (between the sites) and S (in place of Mo)", "note": "r²SCAN's are 2.40 Å apart. Its own record lists doubts.", "r²SCAN": 1.082, "PBEsol": 0.993, "RPBE": 1.001}, {"member": "Ru, with N (between the sites) and S (in place of Ru)", "note": "r²SCAN's are 2.53 Å apart. Its own record lists doubts.", "r²SCAN": 0.986, "PBEsol": 0.939, "RPBE": 0.934}], "agreement": {"margin": 0.02, "all methods": {"on_each_member's_sign": {"agree": 4, "disagree": 0}, "on_each_pair's_order": {"agree": 6, "disagree": 0}}, "PBEsol against r²SCAN": {"on_each_member's_sign": {"agree": 4, "disagree": 0}, "on_each_pair's_order": {"agree": 6, "disagree": 0}, "mean_difference": -0.0765, "mean_absolute_difference_as_percent_of_the_mean_size": 11.0, "mean_absolute_difference_in_changes_between_members_as_percent_of_their_mean_size": 5.5}, "RPBE against r²SCAN": {"on_each_member's_sign": {"agree": 4, "disagree": 0}, "on_each_pair's_order": {"agree": 6, "disagree": 0}, "mean_difference": -0.0363, "mean_absolute_difference_as_percent_of_the_mean_size": 11.7, "mean_absolute_difference_in_changes_between_members_as_percent_of_their_mean_size": 13.5}}}]}